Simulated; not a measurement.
{"formula": "Gd0.75Y0.25AlO3", "space_group": "Pnma", "property": "random alloy", "of": {"alloy": "Gd1-xYxAlO3", "x": 0.25}, "method": {"name": "r²SCAN on a special quasirandom cell of 80 atoms, at 0 K and without the entropy of mixing; the gap is HSE06's without spin–orbit coupling, from that cell's highest filled level to its lowest empty one", "program": "The DFT code, and icet 4.0 for the arrangement"}, "notes": ["The gap is that of one small arrangement, whose outermost levels may lie on a few atoms, so it can differ in a larger cell.", "In our tests two codes' mixing energies differed by up to 1.3 meV per atom, which here would be 0.03 eV in the interaction parameter.", "r²SCAN can choose the wrong magnetic order for an end member, or give one to a crystal that really has none.", "The cell holds only 4 Y atoms, so it is a rough stand-in for a random alloy."], "structure": {"cell": {"a": 5.312, "b": 7.429, "c": 5.231}, "sites": [[{"Gd": 0.75, "Y": 0.25}, "4c", 0.0432, 0.25, 0.4902], ["Al", "4a", 0, 0, 0], ["O", "4c", 0.4831, 0.25, 0.5766], ["O", "8d", 0.2124, 0.5407, 0.7128]], "relaxed_in": "r²SCAN", "starting_structure": "one between the relaxed GdAlO3 and YAlO3, both begun in the structure of GdAlO3, which is a measured one from the Crystallography Open Database"}, "values": {"band_gap_eV": 6.96, "mixing_energy_meV_per_atom": 1.3, "interaction_parameter_eV_per_shared_site": 0.034, "formation_energy_eV_per_atom": -3.592, "net_spin_moment_μB_per_atom": 0.0, "mean_sizes_of_spin_moments_in_atomic_spheres_μB": {"Gd": 6.86}, "density_g_per_cm3": 6.92, "volume_Å3_per_atom": 10.32, "volume_above_vegards_law_percent": 0.0}, "ground_state": {"method": "r²SCAN", "program": "dft", "energy_above_hull_meV_per_atom": 1}, "notes_on_the_results": {"notes": ["The cell's spins were started in the antiferromagnetic order that was found for GdAlO3. No other start was tried, so a lower state may exist, and a real alloy's spins may be disordered. The mixing energy is taken from each end member's own lowest state, which for YAlO3 has no moments.", "The structure is the supercell's average, in GdAlO3's symmetry, and the atoms lie up to 0.04 Å from its sites. A learned potential took the relaxation's first steps, and DFT finished it.", "The formation energy is relative to ferromagnetic hcp Gd, hcp Y (ferromagnetic in r²SCAN, unlike the real metal; the moments lower it by about 40 meV per atom), fcc Al and O₂ molecules.", "Another structure of this formula, one built by analogy with a form of SmGd₃Al₄O₁₂, in space group Pm, is level with the crystal, and has nearly the same volume."], "on_the_method": {"known_error": "In our tests on 19 crystals other than halides to which it gave over 6 eV, HSE06 missed the measured gap, mostly an edge of absorption, by 0.65 eV on average, and was usually too narrow."}}, "run_times": {"this_property": ["r²SCAN single point, 13 runs (20 atoms): from 13 s (54 k-points, spin-polarised, light settings) to 69 s (200 k-points, spin-polarised) on 4 vCPUs, summing to 4.5 min.", "r²SCAN single point, 10 runs (spin-polarised): from 7 s (40 atoms, 3×3×3 k-mesh, light settings) to 3.1 min (80 atoms, 48 k-points) on 16 vCPUs (AMD EPYC), summing to 4.7 min.", "r²SCAN relaxation, 3 runs: from 8 s (20 atoms, 54 k-points, spin-polarised, 6 steps) to 3.0 min (80 atoms, 3×3×3 k-mesh, spin-polarised, 5 steps) on 16 vCPUs (AMD EPYC), summing to 3.3 min.", "r²SCAN single point with band energies, 4 runs: from 8 s (20 atoms, 54 k-points, bands at 80 k-points) to 5.3 min (80 atoms, 48 k-points, bands at 37 k-points, spin-polarised) on 16 vCPUs (AMD EPYC), summing to 10 min.", "r²SCAN single point with band energies, 3 runs (20 atoms): from 16 s (54 k-points, bands at 12 k-points) to 2.5 min (200 k-points, bands at 18 k-points, spin-polarised) on 4 vCPUs, summing to 4.5 min.", "The learned potential PET-MAD, first guess at the structure, which DFT may not use (20 atoms): 11 s on 4 vCPUs (Intel Xeon).", "The learned potential PET-OMat, relaxations of the shaken end members, with the choice of their supercell (80 atoms): 16 s on 4 vCPUs (Intel Xeon).", "icet and the learned potential PET-OMat, search for a special quasirandom structure, and its relaxation to start DFT from (80 atoms): 21 s on 4 vCPUs (Intel Xeon).", "HSE06 single point with band energies (80 atoms, 8 k-points, bands at 1 k-point, spin-polarised): 3.7 min on 32 vCPUs (AMD EPYC).", "Together these used 7.4 vCPU-hours.", "Its runs, timed or not, include those on its pure end members."]}}